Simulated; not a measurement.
{"formula": "SrSiO3", "space_group": "Pm-3m", "property": "lattice thermal conductivity", "of": {"temperature_K": 600}, "method": {"name": "the phonons' Boltzmann equation with three-phonon, four-phonon and isotope scattering, and wave-like tunnelling between branches, on forces from r²SCAN", "program": "The DFT code, phono3py 4.13 and FourPhonon 1.3, with our own scripts for the force constants", "known_error": "In our test of r²SCAN near 300 K on 7 crystals with such strongly damped phonons, it was typically a factor of 1.4 from the measured value, and mostly too low."}, "notes": ["The crystal is taken as perfectly ordered, and any mixing of its elements on one kind of site, as in a solid solution, would usually lower the conductivity, and greatly if their masses differ widely.", "The conductivity is a mean over directions, for the perfect lattice as it is at 0 K, whether or not that survives to this temperature.", "The force constants were fitted to the forces in 74 randomly displaced supercells, with Born charges found by perturbation theory with r²SCAN.", "The strongest bonds set the cubic forces' share, which says little of a loosely held atom.", "The carriers' medians are weighted by the heat that each mode carries, and that of the free path needn't be the product of the other two. These medians follow whichever modes still carry the heat, so more scattering can raise them.", "Branches are counted from the lowest at each wavevector.", "The phonons' mesh has 2,197 wavevectors, and a listed mode's share of the heat is that of all its equivalent wavevectors together. The modes nearest Γ also stand for the longer waves that the mesh misses, so their shares, and those of the lowest frequencies, depend on the mesh.", "Tunnelling between branches is in the conductivity, and is left out of the shares of the heat and of the medians. Tunnelling isn't calculated again for any figure in grains, with one isotope or without four-phonon scattering.", "The grains' walls are taken to scatter every phonon.", "Wavevectors q are in the reciprocal axes of the conventional cell.", "The remaining notes are on the crystal's structure and ground state.", "The gap in r²SCAN is typically 20 to 30% too narrow, by our tests."], "caution": "Some of these results are doubtful; see the notes after them.", "values": {"conductivity_W_per_m_K": 8.2, "isotopically_pure_conductivity_W_per_m_K": 8.2, "conductivity_in_100_nm_grains_W_per_m_K": 6.6, "lattice_thermal_diffusivity_mm2_per_s": 2.1, "isochoric_heat_capacity_MJ_per_m3_K": 3.87, "heat_carriers": {"median_free_path_nm": 10, "median_speed_km_per_s": 4.6, "median_lifetime_ps": 2.6, "percent_of_heat_capacity_that_carries_half_the_heat": 1.3}, "frequency_below_which_heat_is_carried_cm-1": {"50%": 132, "90%": 454}, "percent_of_heat_by_frequency_cm-1": {"0 to 100": 36, "100 to 200": 32, "200 to 300": 7, "300 to 400": 13, "400 to 500": 6, "500 to 600": 5, "over 600": 2}, "percent_of_heat_by_branch": {"1": 20, "2": 28, "3": 20, "4": 2, "5": 5, "6": 7, "7 to 15": 18}, "modes_that_carry_the_most_heat": [{"branch": 2, "at": "q = (1/13, 1/13, 0)", "equivalent_wavevectors": 12, "frequency_cm-1": 63, "speed_km_per_s": 6.0, "lifetime_ps": 18, "percent_of_heat": 6.3}, {"branch": 1, "at": "q = (1/13, 0, 0)", "equivalent_wavevectors": 6, "frequency_cm-1": 45, "speed_km_per_s": 6.2, "lifetime_ps": 26, "percent_of_heat": 5.9}, {"branch": 2, "at": "q = (1/13, 0, 0)", "equivalent_wavevectors": 6, "frequency_cm-1": 45, "speed_km_per_s": 6.2, "lifetime_ps": 26, "percent_of_heat": 5.9}, {"branch": 3, "at": "q = (1/13, 1/13, 0)", "equivalent_wavevectors": 12, "frequency_cm-1": 90, "speed_km_per_s": 8.6, "lifetime_ps": 6.4, "percent_of_heat": 4.6}, {"branch": 3, "at": "q = (2/13, 1/13, 0)", "equivalent_wavevectors": 24, "frequency_cm-1": 132, "speed_km_per_s": 7.3, "lifetime_ps": 4.3, "percent_of_heat": 3.5}, {"branch": 2, "at": "q = (2/13, 1/13, 0)", "equivalent_wavevectors": 24, "frequency_cm-1": 95, "speed_km_per_s": 5.2, "lifetime_ps": 7.1, "percent_of_heat": 3.0}, {"branch": 3, "at": "q = (2/13, 1/13, 1/13)", "equivalent_wavevectors": 24, "frequency_cm-1": 148, "speed_km_per_s": 6.7, "lifetime_ps": 3.7, "percent_of_heat": 2.4}, {"branch": 3, "at": "q = (1/13, 1/13, 1/13)", "equivalent_wavevectors": 8, "frequency_cm-1": 114, "speed_km_per_s": 8.5, "lifetime_ps": 5.6, "percent_of_heat": 2.3}], "heat_capacity_weighted_anharmonic_linewidth_percent_of_frequency": 5.0, "cubic_forces_at_classical_thermal_displacements_percent_of_harmonic": 15, "four_phonon_percent_of_heat_carrying_phonons_scattering": 10, "tunnelling_percent_of_conductivity": 10}, "structure": {"cell": {"a": 3.658}, "sites": [["Sr", "1a", 0, 0, 0], ["Si", "1b", 0.5, 0.5, 0.5], ["O", "3c", 0, 0.5, 0.5]], "relaxed_in": "r²SCAN", "starting_structure": "a calculated one from the Materials Project"}, "ground_state": {"method": "r²SCAN", "program": "dft", "energy_above_hull_meV_per_atom": 278, "magnetic_order": "none"}, "notes_on_the_results": {"notes": ["The conductivity would be 12% higher without four-phonon scattering, and 1% lower in the relaxation-time approximation.", "Our own correction for the longest sound waves, which phono3py's mesh samples poorly, gives 10% of the conductivity.", "At 600 K its phonons are strongly damped. Heat then also shifts their frequencies, which is left out, and can change the value by a third or more.", "A separate calculation of its harmonic spectrum, by frozen waves, found no imaginary mode at its own wavevectors.", "The remaining notes are on the crystal's structure and ground state.", "The crystal lies 278 meV per atom above another structure of this formula, a measured one (COD 2006166) in space group C2/c."]}, "run_times": {"this_property": ["Drawing of randomly displaced supercells: 1 s on 4 vCPUs (AMD EPYC).", "r²SCAN single point, 78 runs: from 4 s (20 atoms, 2×2×2 k-mesh) to 24 s (30 atoms, 16 k-points) on 4 vCPUs, summing to 13 min.", "r²SCAN DFPT permittivity and Born charges with their ground state (5 atoms, 256 k-points, 256-point k-mesh for the field's response in a reduced basis): 23 s on 4 vCPUs (AMD EPYC).", "phono3py and FourPhonon, phonon Boltzmann transport with three-phonon scattering and randomly sampled four-phonon processes, after a fit of force constants to given forces (5 atoms, 2,197 three-phonon q-points): 69 s on 16 vCPUs (Intel Xeon).", "Together these used 71 vCPU-minutes."]}}